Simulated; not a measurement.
{"formula": "MgHgTe2", "space_group": "C2/c", "property": "refractive index and optical absorption", "method": {"name": "r²SCAN+rVV10 by independent particles, moved to HSE06's gap, without excitons, local fields, phonons or spin–orbit coupling", "program": "dft", "known_error": "In our tests on 54 crystals with direct gaps over 1.2 eV, it missed the refractive index measured below the gap by 3% on average, while Abbe numbers were about a quarter too high, and absorption near the edge was often only half the measured."}, "notes": ["If p, d or f levels of Hg and Te form a band edge, spin–orbit coupling mixes them, which can brighten a weak or forbidden transition, though not one that parity forbids, and can shrink the spread between polarisations.", "The onsets share the error of HSE06's gap. In our tests on 150 semiconductors to which it gave 1 to 4 eV, HSE06 missed the measured gap by 0.3 eV on average, and was up to about 1 eV too narrow in ionic ones.", "The remaining notes are on the crystal's structure and ground state.", "The gap in r²SCAN+rVV10 is typically 20 to 30% too narrow, by our tests."], "caution": "Some of these results are doubtful; see the notes after them.", "structure": {"cell": {"a": 7.536, "b": 4.807, "c": 14.109, "beta": 99.34}, "sites": [["Mg", "4e", 0, 0.2328, 0.25], ["Hg", "4c", 0.25, 0.25, 0], ["Te", "8f", 0.1783, 0.1132, 0.6328]], "relaxed_in": "r²SCAN+rVV10", "starting_structure": "a calculated one from the Alexandria database"}, "values": {"refractive_index_at_long_wavelengths": 2.92, "electronic_permittivity": 8.53, "refractive_index_at_589_nm": 3.48, "refractive_index_at_589_nm_by_polarisation": {"nearly perpendicular to the bc plane": 2.97, "along b": 3.5, "at 5° from c": 3.91}, "birefringence_at_long_wavelengths": 0.512, "birefringence_at_589_nm": 0.94, "abbe_number": null, "onset_of_direct_absorption_at_1_per_μm_eV": 2.25, "onset_above_band_gap_eV": 0.32, "onset_of_direct_absorption_at_10_per_μm_eV": 2.49, "direct_absorption_at_589_nm_per_μm": 0, "efficiency_of_an_ideal_solar_cell_0.5_μm_thick_by_direct_absorption_percent": 14.7}, "ground_state": {"method": "r²SCAN+rVV10", "program": "dft", "energy_above_hull_meV_per_atom": 56, "magnetic_order": "none"}, "notes_on_the_results": {"notes": ["Every transition is moved up by 0.33 eV, which makes the least direct gap 2.18 eV, as in HSE06. The band gap in HSE06 is 1.92 eV, and without phonons nothing is absorbed between the two.", "The transition across r²SCAN+rVV10's least direct gap, at Γ, is forbidden or nearly so: its Kane energy 2|p|²/m is under 0.01 eV. The first transition at that point whose mean Kane energy is 1 eV or more lies 0.12 eV higher.", "Some polarisation reaches 1 per μm at 2.21 eV, and at 2.44 eV all of them do, a spread of 0.23 eV. The first polarisation lies at 29° from c and the last at 10° from a, 80° apart.", "Up to 9 eV, the mean ε₂, smoothed by 0.1 eV, has peaks of 16 at 3.2 eV and 14 at 4.6 eV.", "The mean index rises by 0.6546 from 656 to 486 nm, for an Abbe number of 3.8, which doesn't count, since the crystal absorbs at or near those wavelengths.", "Sunlight (AM1.5G) offers 16.4 mA/cm² above the band gap of 1.92 eV, of which a film 500 nm thick on a mirror, with no reflection at its front, absorbs 9.9 by direct transitions. With only the radiative loss of a perfect absorber with that gap, a film's efficiency would be 14.7%.", "Spin–orbit coupling, which is left out, narrows the least direct gap by 0.10 eV, and may move the onsets by as much. The absorption at 589 nm could then be much stronger.", "The remaining notes are on the crystal's structure and ground state.", "Another structure of this formula, one from Alexandria in space group R3m, lies 45 meV per atom below the crystal."]}, "run_times": {"this_property": ["HSE06 single point with band energies (8 atoms, 36 k-points, bands at 11 k-points): 19 s on 16 vCPUs (AMD EPYC).", "r²SCAN+rVV10 single point with independent-particle optics (8 atoms, 72 k-points, 36-point k-mesh for the optics, 107 bands, k·p interpolation between the k-points): 61 s on 4 vCPUs (AMD EPYC).", "r²SCAN+rVV10 single point with independent-particle optics (8 atoms, 72 k-points, 1 k-point for the optics, 16 empty bands): 29 s on 4 vCPUs (AMD EPYC).", "Together these used 11 vCPU-minutes."]}}